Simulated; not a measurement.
{"formula": "Ti3O5", "space_group": "C2/m", "property": "electric field gradients and quadrupole couplings", "method": {"name": "r²SCAN+U (U = 1.4 eV on Ti)", "program": "dft", "known_error": "In our tests on 74 crystals, none a known magnet or with a U, 83 quadrupole couplings lay typically 10% from the measured ones, but small ones can be far off, and in four salts with nearly degenerate d orbitals Fe's Mössbauer splittings were mostly 1.6 to 3 times too large."}, "notes": ["The gradients are for atoms at rest. Vzz is the tensor's principal value of largest size. A coupling is the size of eQVzz/h, for the isotope's tabulated quadrupole moment Q (Stone, IAEA, INDC(NDS)-0833, 2021). A site's number counts its element's sites in the structure's order.", "The gradients are those of the magnetic state, whose order, uneven filling of the orbitals or slight distortion can give a site a gradient or an asymmetry that the structure's symmetry forbids. Where it makes a site's atoms differ, the largest is given. An NQR line leaves out the hyperfine field of that order, which would split it.", "The remaining notes are on the crystal's structure and ground state.", "A real form can lie above another if it is made at high pressure or temperature. DFT can also misrank two forms, as r²SCAN puts rutile above anatase, and hcp Co above bcc.", "r²SCAN+U can choose the wrong magnetic order, or give one to a crystal that really has none.", "A U can give moments to a compound with one d electron that really has none, as it does the metal SrVO₃, and VO₂, whose ions really pair."], "caution": "Some of these results are doubtful; see the notes after them.", "values": {"sites": {"Ti1": {"Vzz_1e21_V_per_m2": -2.04, "asymmetry": 1.0, "isotope": "49Ti", "quadrupole_coupling_size_MHz": 12.2, "highest_NQR_line_MHz": 2.33}, "Ti2": {"Vzz_1e21_V_per_m2": 3.84, "asymmetry": 0.27, "Vzz_axis": "along b", "isotope": "49Ti", "quadrupole_coupling_size_MHz": 22.9, "highest_NQR_line_MHz": 4.88}, "Ti3": {"Vzz_1e21_V_per_m2": -1.07, "asymmetry": 0.19, "Vzz_axis": "towards a neighbouring O", "isotope": "49Ti", "quadrupole_coupling_size_MHz": 6.39, "highest_NQR_line_MHz": 1.36}, "O1": {"Vzz_1e21_V_per_m2": -2.57, "asymmetry": 0.33, "isotope": "17O", "quadrupole_coupling_size_MHz": 1.59, "highest_NQR_line_MHz": 0.467}, "O2": {"Vzz_1e21_V_per_m2": -0.73, "asymmetry": 0.17, "isotope": "17O", "quadrupole_coupling_size_MHz": 0.452, "highest_NQR_line_MHz": 0.135}, "O3": {"Vzz_1e21_V_per_m2": 2.01, "asymmetry": 0.3, "isotope": "17O", "quadrupole_coupling_size_MHz": 1.24, "highest_NQR_line_MHz": 0.367}, "O4": {"Vzz_1e21_V_per_m2": 0.99, "asymmetry": 0.4, "isotope": "17O", "quadrupole_coupling_size_MHz": 0.61, "highest_NQR_line_MHz": 0.178}, "O5": {"Vzz_1e21_V_per_m2": -2.77, "asymmetry": 0.21, "isotope": "17O", "quadrupole_coupling_size_MHz": 1.72, "highest_NQR_line_MHz": 0.51}}}, "structure": {"cell": {"a": 9.949, "b": 3.808, "c": 9.506, "beta": 91.58}, "sites": [["Ti", "4i", 0.0605, 0, 0.3579], ["Ti", "4i", 0.1336, 0, 0.0479], ["Ti", "4i", 0.2144, 0, 0.7318], ["O", "4i", 0.0465, 0, 0.8462], ["O", "4i", 0.1249, 0, 0.5631], ["O", "4i", 0.2467, 0, 0.2435], ["O", "4i", 0.3187, 0, 0.9384], ["O", "4i", 0.3991, 0, 0.6583]], "relaxed_in": "r²SCAN+U (U = 1.4 eV on Ti)", "starting_structure": "a measured one from the Crystallography Open Database"}, "ground_state": {"method": "r²SCAN+U", "program": "dft", "energy_above_hull_meV_per_atom": 16, "magnetic_order": "antiferromagnetic"}, "notes_on_the_results": {"notes": ["Where the asymmetry is near 1, Vzz's sign and axis say little.", "The remaining notes are on the crystal's structure and ground state.", "The crystal lies 16 meV per atom above another structure of this formula, one from the Materials Project in space group C2/m too but with its atoms arranged differently.", "The electrons with a U may settle in several states, and this is the lowest that a search found in this cell."]}, "run_times": {"this_property": ["r²SCAN+U single point with electric field gradients (16 atoms, 240 k-points, spin-polarised): 61 s on 16 vCPUs (AMD EPYC)."]}}